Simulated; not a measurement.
{"formula": "Ca3Ge3Si", "space_group": "C2/m", "property": "relaxed structure and formation energy", "method": {"name": "r²SCAN", "program": "dft", "known_error": "On alloys and other crystals with few anions or none in our tests, it missed measured formation enthalpies by 0.05 eV per atom and volumes by 1.5% on average. Its competing phases and elements may have used any of our builds. Put on one zero, their energies agreed within 0.13 meV per atom in nine of ten, but about one magnetic run in fifty ended in another state."}, "notes": ["A learned potential took the relaxation's first steps, and DFT finished it. No distortion of lower symmetry was looked for, except any that an order of spins or orbitals brings, so the crystal may be unstable against one.", "The hull is built from a list of measured and predicted phases of these elements, in the same method. Most of those were relaxed by a learned potential and then loosely by DFT, which in a few left the potential's cell as it was.", "The states at the Fermi level are averaged over about 0.1 eV.", "A label such as Ca1 counts that element's sites, in the structure's order.", "The formation energy is relative to fcc Ca, diamond Ge and diamond Si.", "Our list of phases has no other structure of this formula, so none was compared."], "structure": {"cell": {"a": 10.946, "b": 4.539, "c": 13.704, "beta": 108.89}, "sites": [["Ca", "4i", 0.0145, 0, 0.3802], ["Ca", "4i", 0.1052, 0, 0.9219], ["Ca", "4i", 0.2323, 0, 0.2284], ["Ge", "4i", 0.3261, 0, 0.4571], ["Ge", "4i", 0.3939, 0, 0.9242], ["Ge", "4i", 0.4821, 0, 0.7704], ["Si", "4i", 0.2712, 0, 0.6204]], "relaxed_in": "r²SCAN", "before_relaxation": {"source": "a calculated one from the Alexandria database", "space_group": "C2/m", "cell": {"a": 10.995, "b": 4.529, "c": 13.817, "beta": 108.5}, "sites": [["Ca", "4i", 0.012, 0, 0.3784], ["Ca", "4i", 0.1068, 0, 0.922], ["Ca", "4i", 0.2307, 0, 0.228], ["Ge", "4i", 0.3348, 0, 0.4587], ["Ge", "4i", 0.394, 0, 0.9248], ["Ge", "4i", 0.485, 0, 0.7715], ["Si", "4i", 0.273, 0, 0.6206]]}}, "values": {"formation_energy_eV_per_atom": -0.563, "energy_above_hull_meV_per_atom": 86, "cohesive_energy_eV_per_atom": 3.78, "band_gap_eV": 0.0, "states_at_fermi_level_per_eV_per_atom": 0.39, "unenhanced_sommerfeld_coefficient_mJ_per_K2_per_mol_of_atoms": 0.91, "density_g_per_cm3": 3.78, "volume_Å3_per_atom": 23.01, "magnetic_order": "none", "dimensions_of_bonding": 3, "is_polar": false, "nearest_neighbours_Å": {"Ge–Si": 2.5, "Ge–Ge": 2.57, "Ca–Ge": 2.97}, "neighbours": {"Ca1": "7 Ge at 3.08 to 3.45 Å, 4 Si (1 at 3.13, 2 at 3.27 and 1 at 3.57 Å) and 2 Ca at 3.40 and 3.64 Å", "Ca2": "7 Ge at 3.08 to 3.25 Å and 8 Ca at 3.60 to 3.97 Å", "Ca3": "6 Ge at 2.97 to 3.27 Å, 2 Si at 3.08 Å and 7 Ca at 3.60 to 3.97 Å", "Ge1": "3 Si (1 at 2.50 and 2 at 2.58 Å), 6 Ca at 2.97 to 3.45 Å and 2 Ge at 3.25 Å", "Ge2": "2 Ge at 2.57 and 2.59 Å (100° apart) and 7 Ca at 3.09 to 3.25 Å", "Ge3": "1 Si at 2.55 Å, 1 Ge at 2.59 Å (Si–Ge–Ge 100°) and 7 Ca (4 at 3.08, 1 at 3.12 and 2 at 3.27 Å)", "Si": "4 Ge (1 at 2.50, 1 at 2.55 and 2 at 2.58 Å) and 5 Ca (2 at 3.08, 1 at 3.13 and 2 at 3.27 Å) [1 more Ca at 3.57 Å]"}, "shortest_distances_of_other_pairs_Å": {"Si–Si": 3.91}, "lowest_mixture_of_other_formulas": [{"formula": "CaGe", "space_group": "Cmcm", "share_of_atoms": 0.857, "formation_energy_eV_per_atom": -0.757, "structure_is_from": "the Materials Project"}, {"formula": "Si", "share_of_atoms": 0.143}], "energy_above_that_mixture_meV_per_atom": 86}, "notes_on_the_results": {"notes": ["No lower state came from starting with parallel or opposed spins."]}, "run_times": {"relaxation_and_ground_state": ["The learned potential PET-MAD, first guess at the structure, which DFT may not use (14 atoms): 14 s on 4 vCPUs (AMD EPYC).", "r²SCAN single point, 3 runs (14 atoms): from 18 s (120 k-points, light settings) to 22 s (36 k-points, spin-polarised) on 4 vCPUs (AMD EPYC), summing to 58 s.", "r²SCAN single point, 8 runs: from 13 s to 34 s (both of those: 14 atoms, 120 k-points, spin-polarised, light settings) on 16 vCPUs, summing to 2.5 min.", "r²SCAN relaxation (14 atoms, 144 k-points, 7 steps): 20 s on 16 vCPUs (AMD EPYC).", "r²SCAN single point with band energies (14 atoms, 144 k-points, bands at 232 k-points): 32 s on 16 vCPUs (AMD EPYC).", "Together these used 59 vCPU-minutes."]}}